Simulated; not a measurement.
{"formula": "Te2S3Cl", "space_group": "P-1", "property": "spin–orbit splittings at the band edges", "method": {"name": "r²SCAN with spin–orbit coupling", "program": "dft", "known_error": "In our tests on 11 semiconductors with no atom heavier than tellurium, r²SCAN's split-off energies were typically 5% under the measured ones (in Carrier and Wei, arXiv:cond-mat/0403409), while its gaps are usually too narrow, and its spin splittings have had only one test against measurement (Sakano et al., arXiv:1205.3005)."}, "notes": ["The bands, and so the gap, were made self-consistent with spin–orbit coupling, with no atom moved.", "The crystal has an inversion, which with time reversal keeps every level twofold, so no band's spins are split.", "Coordinates of k are in the reciprocal axes of the conventional cell.", "The remaining notes are on the crystal's structure and ground state.", "The gap in r²SCAN+rVV10 is typically 20 to 30% too narrow, by our tests."], "values": {"r²SCAN_gap_without_the_coupling_eV": 1.22, "r²SCAN_gap_with_the_coupling_eV": 1.2, "valence_top_at": "near k = (0, 0.04, 0.42)", "conduction_bottom_at": "near k = (0.09, −0.26, 0.46)", "valence_spin_splitting_meV": 0, "valence_spin_splitting_coefficient_α_eV_Å": 0, "conduction_spin_splitting_meV": 0, "conduction_spin_splitting_coefficient_α_eV_Å": 0}, "structure": {"cell": {"a": 6.224, "b": 6.98, "c": 8.363, "alpha": 95.57, "beta": 109.83, "gamma": 103.47}, "sites": [["Te", "2i", 0.0606, 0.0841, 0.2219], ["Te", "2i", 0.2865, 0.6575, 0.2242], ["S", "2i", 0.0743, 0.6062, 0.8192], ["S", "2i", 0.2779, 0.1353, 0.0229], ["S", "2i", 0.434, 0.6183, 0.5299], ["Cl", "2i", 0.2823, -0.0038, 0.6365]], "relaxed_in": "r²SCAN+rVV10", "starting_structure": "a calculated one from the Alexandria database"}, "ground_state": {"method": "r²SCAN+rVV10", "program": "dft", "energy_above_hull_meV_per_atom": 32, "magnetic_order": "none"}, "notes_on_the_results": {"notes": ["Without the coupling, neither edge is a threefold level that lies clear of the other bands, so no split-off energy is given."]}, "run_times": {"this_property": ["r²SCAN single point (12 atoms, 36 k-points): 15 s on 4 vCPUs (Intel Xeon).", "r²SCAN single point (12 atoms, 120 k-points): 13 s on 16 vCPUs (Intel Xeon).", "r²SCAN single point with band energies, 3 runs (12 atoms, 36 k-points): from 9 s (bands at 53 k-points) to 10 s (bands at 60 k-points) on 16 vCPUs (Intel Xeon), summing to 29 s.", "r²SCAN+SOC single point with band energies (12 atoms, 36 k-points, with a search for the band edges over many further k-points): 26 s on 16 vCPUs (Intel Xeon).", "Together these used 19 vCPU-minutes."]}}